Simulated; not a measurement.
{"series": "Added H atoms in amorphous In–Ta oxide (In:Ta = 5:1)", "what_changes": "the site", "about": "These values are gathered from the members' own records, and the series may have further members that aren't given here. A pair of members is compared in the methods that have both. The methods disagree on it if two put it in opposite orders, each by more than any stated margin, and it's otherwise too close to tell if one is within that margin. Signs are counted likewise. A percentage is null where the mean size is within the margin. Agreement between methods doesn't show that they're right.", "quantities": [{"quantity": "the level (+1/−1) from the conduction edge, in eV", "methods_and_checks": ["Plane-wave PAW DFT, in periodic amorphous cells of 52 to 72 metal atoms that a learned potential quenched and r²SCAN relaxed. r²SCAN found the structures, and the hybrids are single points there. DD-PBE0 has 1/ε∞ of exact exchange, and HISS is a double range-separated hybrid. \"HSE06, relaxed\" is no single point, but has each structure converged again in HSE06. At each charge DFT relaxed starting structures about the site, and for a full shell that stayed there a learned potential proposed more. The lowest form at the site was taken, which needn't be the lowest in the cell. Where hops were searched, it then settled, step by step, into any lower minimum that it reaches with its electrons kept, either over less than 0.2 eV or, if that minimum is no hop away, by a way no higher than its lowest hop. Values are for the settled form unless they say otherwise. No search was made for single electrons on one or two Ta ions, which r²SCAN may not hold. H was searched throughout one sphere, of radius 3.5 Å about an O, so its forms lie at different places. At +1 it's a hydroxyl. At −1 it was searched as H⁻ on metal, and separately as a hydroxyl beside two electrons that metals trap within 4.2 Å of the H, and a level takes the lower of those in each method unless it says otherwise. That second search mostly began by drawing two metals together as the O between them made way, or by making room for a lone pair on any Sn, Sb or Ge. It had no learned potential, hops or settling, so how fast its form arises is unknown, and charge 0 wasn't started from it. A formation energy has the Fermi level at the conduction edge, counts O from ½O₂ and H from ½H₂ at rest, and has Kumagai and Oba's correction for a charge's images. A level (q/q′) is the Fermi level at which those charges tie. Levels are counted from the same method's conduction edge in the perfect cell, with its atoms at rest, so a negative one is in the gap and a positive one in the band. A site that has no such form, as one that traps nothing, has no value. A random sample of defects was repeated, across some tens of amorphous oxides of In or Sn with various other cations. From each method's conduction edge, 136 levels lay on average 0.53 eV higher in r²SCAN than in the RPA with G₀W₀'s edge, and 0.38 higher in HSE06 (20 and 14% of G₀W₀'s gap). DD-PBE0's and HISS's differed from the RPA's by 2 and 4% of it (root mean squares), though their gaps are 19 and 23% wider. None of those was a one-electron level, or that of a hydroxyl's own search. Shallow forms may ionise in a larger cell. Nothing that this method gives for defects in this film has been checked against measurements. Against six measured amorphous oxides with Sn or Mg, HSE06's gaps were on average 31% too narrow, and HISS's and DD-PBE0's 12 and 15% off (root mean squares). What follows is of the same method in oxides of In, Ga and Zn alone. We found no measured thermodynamic level or formation energy of this defect in an amorphous film, so those and their trends with composition are unchecked. r²SCAN and HSE06 make H a shallow donor in crystalline ZnO, In₂O₃ and β-Ga₂O₃, as H or muonium is observed to be, while DD-PBE0 and HISS put its (+1/−1) level 0.3 eV under β-Ga₂O₃'s conduction edge. In dense amorphous InGaZnO₄ each method makes the lowest H⁺ stabler than the lowest H⁻ up to the conduction edge, in all eight cells, and in HSE06 no neutral atom was stable at any of 58 sites, as measured carriers and muons imply. A hydroxyl beside two trapped electrons, which was searched after that check, is stabler than the cell's lowest H⁺ at the edge in one of them in DD-PBE0 and HISS, and in none in r²SCAN or HSE06. With no bar set, H⁻'s filled level there (at the 50 or so sites where it stood out from the valence band) was on average 27% shallower in HSE06 than a measured state that grows with H but may be OH's, and 3 to 6% deeper in HISS and DD-PBE0. Five of hydrogen's harmonic wavenumbers in crystalline ZnO and In₂O₃ were 5.3% from measured ones in r²SCAN (root mean square, with the stretches' anharmonicity taken out), which just misses our bar of 5%. HSE06's gap of amorphous InGaZnO₄ is 21% under measured ones, and DD-PBE0's and HISS's are 8 to 9% over."], "members": [{"member": "cell 1, site 140", "r²SCAN": 0.46, "HSE06": 0.31, "DD-PBE0": 0.01, "HISS": 0.11}, {"member": "cell 1, site 69", "note": "Its defect led to a lower form of the cell.", "r²SCAN": 0.71, "HSE06": 0.46, "DD-PBE0": 0.17, "HISS": 0.11, "HSE06, relaxed": 0.42}, {"member": "cell 2, site 78", "note": "Its trapped form is shallow in r²SCAN.", "r²SCAN": 0.67, "HSE06": 0.49, "DD-PBE0": 0.2, "HISS": 0.22}, {"member": "cell 2, site 88", "note": "Its trapped form is shallow in r²SCAN.", "r²SCAN": 0.68, "HSE06": 0.57, "HISS": 0.38, "HSE06, relaxed": 0.53}, {"member": "cell 3, site 96", "note": "Its trapped form is shallow in r²SCAN.", "r²SCAN": 1.3, "HSE06": 1.1, "DD-PBE0": 0.81, "HISS": 0.87, "HSE06, relaxed": 1.05}, {"member": "cell 3, site 99", "r²SCAN": 0.4, "HSE06": 0.23, "DD-PBE0": -0.06, "HISS": -0.05}, {"member": "cell 4, site 72", "r²SCAN": 0.99, "HSE06": 0.82, "DD-PBE0": 0.53, "HISS": 0.57, "HSE06, relaxed": 0.78}, {"member": "cell 4, site 99", "r²SCAN": 0.65, "HSE06": 0.51, "DD-PBE0": 0.21, "HISS": 0.13, "HSE06, relaxed": 0.45}, {"member": "cell 5, site 101", "r²SCAN": 0.87, "HSE06": 0.77, "DD-PBE0": 0.46, "HISS": 0.48}, {"member": "cell 5, site 77", "r²SCAN": 0.51, "HSE06": 0.35, "DD-PBE0": 0.05, "HISS": 0.05, "HSE06, relaxed": 0.31}, {"member": "cell 6, site 86", "r²SCAN": 0.57, "HSE06": 0.37, "DD-PBE0": 0.08, "HISS": 0.06, "HSE06, relaxed": 0.31}, {"member": "cell 6, site 93", "r²SCAN": 0.4, "HSE06": 0.3, "DD-PBE0": 0.0, "HISS": 0.08}]}, {"quantity": "the level (+1/−1) from the conduction edge once each charge has made the most downhill of its lowest few hops, if any, in eV", "methods_and_checks": ["Plane-wave PAW DFT, in periodic amorphous cells of 52 to 72 metal atoms that a learned potential quenched and r²SCAN relaxed. r²SCAN found the structures, and the hybrids are single points there. DD-PBE0 has 1/ε∞ of exact exchange, and HISS is a double range-separated hybrid. \"HSE06, relaxed\" is no single point, but has each structure converged again in HSE06. At each charge DFT relaxed starting structures about the site, and for a full shell that stayed there a learned potential proposed more. The lowest form at the site was taken, which needn't be the lowest in the cell. Where hops were searched, it then settled, step by step, into any lower minimum that it reaches with its electrons kept, either over less than 0.2 eV or, if that minimum is no hop away, by a way no higher than its lowest hop. Values are for the settled form unless they say otherwise. No search was made for single electrons on one or two Ta ions, which r²SCAN may not hold. H was searched throughout one sphere, of radius 3.5 Å about an O, so its forms lie at different places. At +1 it's a hydroxyl. At −1 it was searched as H⁻ on metal, and separately as a hydroxyl beside two electrons that metals trap within 4.2 Å of the H, and a level takes the lower of those in each method unless it says otherwise. That second search mostly began by drawing two metals together as the O between them made way, or by making room for a lone pair on any Sn, Sb or Ge. It had no learned potential, hops or settling, so how fast its form arises is unknown, and charge 0 wasn't started from it. A formation energy has the Fermi level at the conduction edge, counts O from ½O₂ and H from ½H₂ at rest, and has Kumagai and Oba's correction for a charge's images. A level (q/q′) is the Fermi level at which those charges tie. Levels are counted from the same method's conduction edge in the perfect cell, with its atoms at rest, so a negative one is in the gap and a positive one in the band. A site that has no such form, as one that traps nothing, has no value. A random sample of defects was repeated, across some tens of amorphous oxides of In or Sn with various other cations. From each method's conduction edge, 136 levels lay on average 0.53 eV higher in r²SCAN than in the RPA with G₀W₀'s edge, and 0.38 higher in HSE06 (20 and 14% of G₀W₀'s gap). DD-PBE0's and HISS's differed from the RPA's by 2 and 4% of it (root mean squares), though their gaps are 19 and 23% wider. None of those was a one-electron level, or that of a hydroxyl's own search. Shallow forms may ionise in a larger cell. Nothing that this method gives for defects in this film has been checked against measurements. Against six measured amorphous oxides with Sn or Mg, HSE06's gaps were on average 31% too narrow, and HISS's and DD-PBE0's 12 and 15% off (root mean squares). What follows is of the same method in oxides of In, Ga and Zn alone. We found no measured thermodynamic level or formation energy of this defect in an amorphous film, so those and their trends with composition are unchecked. r²SCAN and HSE06 make H a shallow donor in crystalline ZnO, In₂O₃ and β-Ga₂O₃, as H or muonium is observed to be, while DD-PBE0 and HISS put its (+1/−1) level 0.3 eV under β-Ga₂O₃'s conduction edge. In dense amorphous InGaZnO₄ each method makes the lowest H⁺ stabler than the lowest H⁻ up to the conduction edge, in all eight cells, and in HSE06 no neutral atom was stable at any of 58 sites, as measured carriers and muons imply. A hydroxyl beside two trapped electrons, which was searched after that check, is stabler than the cell's lowest H⁺ at the edge in one of them in DD-PBE0 and HISS, and in none in r²SCAN or HSE06. With no bar set, H⁻'s filled level there (at the 50 or so sites where it stood out from the valence band) was on average 27% shallower in HSE06 than a measured state that grows with H but may be OH's, and 3 to 6% deeper in HISS and DD-PBE0. Five of hydrogen's harmonic wavenumbers in crystalline ZnO and In₂O₃ were 5.3% from measured ones in r²SCAN (root mean square, with the stretches' anharmonicity taken out), which just misses our bar of 5%. HSE06's gap of amorphous InGaZnO₄ is 21% under measured ones, and DD-PBE0's and HISS's are 8 to 9% over."], "members": [{"member": "cell 1, site 140", "r²SCAN": 0.56, "HSE06": 0.36, "DD-PBE0": 0.07, "HISS": 0.09, "HSE06, relaxed": 0.3}, {"member": "cell 1, site 69", "note": "Its defect led to a lower form of the cell.", "r²SCAN": 0.71, "HSE06": 0.46, "DD-PBE0": 0.17, "HISS": 0.11, "HSE06, relaxed": 0.42}, {"member": "cell 2, site 78", "note": "Its trapped form is shallow in r²SCAN.", "r²SCAN": 0.67, "HSE06": 0.49, "DD-PBE0": 0.2, "HISS": 0.22}, {"member": "cell 2, site 88", "note": "Its trapped form is shallow in r²SCAN.", "r²SCAN": 0.68, "HSE06": 0.57, "HISS": 0.38, "HSE06, relaxed": 0.53}, {"member": "cell 3, site 96", "note": "Its trapped form is shallow in r²SCAN.", "r²SCAN": 1.3, "HSE06": 1.1, "DD-PBE0": 0.81, "HISS": 0.87, "HSE06, relaxed": 1.05}, {"member": "cell 3, site 99", "r²SCAN": 0.4, "HSE06": 0.23, "DD-PBE0": -0.06, "HISS": -0.05}, {"member": "cell 4, site 72", "r²SCAN": 0.99, "HSE06": 0.82, "DD-PBE0": 0.53, "HISS": 0.57, "HSE06, relaxed": 0.78}, {"member": "cell 4, site 99", "r²SCAN": 0.78, "HSE06": 0.62, "DD-PBE0": 0.32, "HISS": 0.24, "HSE06, relaxed": 0.56}, {"member": "cell 5, site 101", "r²SCAN": 0.87, "HSE06": 0.77, "DD-PBE0": 0.46, "HISS": 0.48}, {"member": "cell 5, site 77", "r²SCAN": 0.61, "HSE06": 0.44, "DD-PBE0": 0.14, "HISS": 0.16}, {"member": "cell 6, site 86", "r²SCAN": 0.73, "HSE06": 0.55, "DD-PBE0": 0.26, "HISS": 0.26, "HSE06, relaxed": 0.5}, {"member": "cell 6, site 93", "r²SCAN": 0.4, "HSE06": 0.3, "DD-PBE0": 0.0, "HISS": 0.08}]}, {"quantity": "the formation energy at charge +1, in eV"}, {"quantity": "the formation energy at charge −1, in eV"}, {"quantity": "the level (+1/−1) from the conduction edge with H⁻ alone at −1, in eV", "methods_and_checks": ["Plane-wave PAW DFT, in periodic amorphous cells of 52 to 72 metal atoms that a learned potential quenched and r²SCAN relaxed. r²SCAN found the structures, and the hybrids are single points there. DD-PBE0 has 1/ε∞ of exact exchange, and HISS is a double range-separated hybrid. \"HSE06, relaxed\" is no single point, but has each structure converged again in HSE06. At each charge DFT relaxed starting structures about the site, and for a full shell that stayed there a learned potential proposed more. The lowest form at the site was taken, which needn't be the lowest in the cell. Where hops were searched, it then settled, step by step, into any lower minimum that it reaches with its electrons kept, either over less than 0.2 eV or, if that minimum is no hop away, by a way no higher than its lowest hop. Values are for the settled form unless they say otherwise. No search was made for single electrons on one or two Ta ions, which r²SCAN may not hold. H was searched throughout one sphere, of radius 3.5 Å about an O, so its forms lie at different places. At +1 it's a hydroxyl. At −1 it was searched as H⁻ on metal, and separately as a hydroxyl beside two electrons that metals trap within 4.2 Å of the H, and a level takes the lower of those in each method unless it says otherwise. That second search mostly began by drawing two metals together as the O between them made way, or by making room for a lone pair on any Sn, Sb or Ge. It had no learned potential, hops or settling, so how fast its form arises is unknown, and charge 0 wasn't started from it. A formation energy has the Fermi level at the conduction edge, counts O from ½O₂ and H from ½H₂ at rest, and has Kumagai and Oba's correction for a charge's images. A level (q/q′) is the Fermi level at which those charges tie. Levels are counted from the same method's conduction edge in the perfect cell, with its atoms at rest, so a negative one is in the gap and a positive one in the band. A site that has no such form, as one that traps nothing, has no value. A random sample of defects was repeated, across some tens of amorphous oxides of In or Sn with various other cations. From each method's conduction edge, 136 levels lay on average 0.53 eV higher in r²SCAN than in the RPA with G₀W₀'s edge, and 0.38 higher in HSE06 (20 and 14% of G₀W₀'s gap). DD-PBE0's and HISS's differed from the RPA's by 2 and 4% of it (root mean squares), though their gaps are 19 and 23% wider. None of those was a one-electron level, or that of a hydroxyl's own search. Shallow forms may ionise in a larger cell. Nothing that this method gives for defects in this film has been checked against measurements. Against six measured amorphous oxides with Sn or Mg, HSE06's gaps were on average 31% too narrow, and HISS's and DD-PBE0's 12 and 15% off (root mean squares). What follows is of the same method in oxides of In, Ga and Zn alone. We found no measured thermodynamic level or formation energy of this defect in an amorphous film, so those and their trends with composition are unchecked. r²SCAN and HSE06 make H a shallow donor in crystalline ZnO, In₂O₃ and β-Ga₂O₃, as H or muonium is observed to be, while DD-PBE0 and HISS put its (+1/−1) level 0.3 eV under β-Ga₂O₃'s conduction edge. In dense amorphous InGaZnO₄ each method makes the lowest H⁺ stabler than the lowest H⁻ up to the conduction edge, in all eight cells, and in HSE06 no neutral atom was stable at any of 58 sites, as measured carriers and muons imply. A hydroxyl beside two trapped electrons, which was searched after that check, is stabler than the cell's lowest H⁺ at the edge in one of them in DD-PBE0 and HISS, and in none in r²SCAN or HSE06. With no bar set, H⁻'s filled level there (at the 50 or so sites where it stood out from the valence band) was on average 27% shallower in HSE06 than a measured state that grows with H but may be OH's, and 3 to 6% deeper in HISS and DD-PBE0. Five of hydrogen's harmonic wavenumbers in crystalline ZnO and In₂O₃ were 5.3% from measured ones in r²SCAN (root mean square, with the stretches' anharmonicity taken out), which just misses our bar of 5%. HSE06's gap of amorphous InGaZnO₄ is 21% under measured ones, and DD-PBE0's and HISS's are 8 to 9% over."], "members": [{"member": "cell 1, site 140", "r²SCAN": 0.97, "HSE06": 0.9, "DD-PBE0": 0.6, "HISS": 0.64}, {"member": "cell 1, site 69", "note": "Its defect led to a lower form of the cell.", "r²SCAN": 0.92, "HSE06": 0.72, "DD-PBE0": 0.42, "HISS": 0.3, "HSE06, relaxed": 0.68}, {"member": "cell 2, site 78", "r²SCAN": 0.98, "HSE06": 0.75, "DD-PBE0": 0.46, "HISS": 0.33}, {"member": "cell 2, site 88", "r²SCAN": 1.01, "HSE06": 0.84, "DD-PBE0": 0.54, "HISS": 0.43, "HSE06, relaxed": 0.8}, {"member": "cell 3, site 96", "r²SCAN": 1.43, "HSE06": 1.34, "DD-PBE0": 1.04, "HISS": 1.1, "HSE06, relaxed": 1.29}, {"member": "cell 3, site 99", "r²SCAN": 1.05, "HSE06": 0.86, "DD-PBE0": 0.56, "HISS": 0.44, "HSE06, relaxed": 0.79}, {"member": "cell 4, site 72", "r²SCAN": 0.99, "HSE06": 0.87, "DD-PBE0": 0.57, "HISS": 0.57, "HSE06, relaxed": 0.83}, {"member": "cell 4, site 99", "r²SCAN": 0.65, "HSE06": 0.51, "DD-PBE0": 0.22, "HISS": 0.13, "HSE06, relaxed": 0.49}, {"member": "cell 5, site 101", "r²SCAN": 0.98, "HSE06": 0.83, "DD-PBE0": 0.53, "HISS": 0.48}, {"member": "cell 5, site 77", "r²SCAN": 0.73, "HSE06": 0.62, "DD-PBE0": 0.33, "HISS": 0.29, "HSE06, relaxed": 0.6}, {"member": "cell 6, site 86", "HSE06": 0.86, "DD-PBE0": 0.57, "HISS": 0.48, "HSE06, relaxed": 0.82}, {"member": "cell 6, site 93", "r²SCAN": 1.14, "HSE06": 1.0, "DD-PBE0": 0.7, "HISS": 0.63, "HSE06, relaxed": 0.94}]}, {"quantity": "the formation energy at charge −1 with H⁻ alone, in eV"}, {"quantity": "the energy at charge −1 of the hydroxyl beside trapped electrons, over H⁻'s, in eV"}, {"quantity": "the barrier of the lowest hop found at charge +1 (the proton moves to another O), in eV"}, {"quantity": "the barrier of the lowest hop found at charge −1 (H moves among the metals), in eV"}, {"quantity": "the barrier of the lowest hop found at charge −1 (from H on metal to a hydroxyl), in eV"}]}